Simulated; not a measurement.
{"formula": "SrCa3Te4", "space_group": "Cmmm", "property": "point defect", "of": {"defect": "Te vacancy", "site": ["Te", "4i", 0, 0.2543, 0]}, "method": {"name": "DD-RSH-CAM supercell at one k-point, with the atoms held where r²SCAN+rVV10 left them after a search in PBEsol, and corrected for its size", "program": "VASP 6.6.1, with our DFT code for the band gap and the permittivities, and pydefect 0.10.1 for the correction", "known_error": "Seven anion vacancies' levels were 0.2 eV from measured ones on average."}, "notes": ["The remaining notes are on the crystal's structure and ground state.", "The gap in r²SCAN+rVV10 is typically 20 to 30% too narrow, by our tests.", "With spin–orbit coupling a gap in r²SCAN+rVV10 is usually too narrow, so it needn't be nearer the real one than the gap without."], "caution": "Some of these results are doubtful; see the notes after them.", "values": {"host_band_gap_eV": 2.76, "stable_charges": [2, 1, 0], "further_charges_may_be_stable": true, "transition_levels": [{"charges": "+2/+1", "above_valence_band_eV": 1.4, "below_conduction_band_eV": 1.36}, {"charges": "+1/0", "above_valence_band_eV": 2.19, "below_conduction_band_eV": 0.57}]}, "structure": {"cell": {"a": 9.095, "b": 12.858, "c": 4.545}, "sites": [["Sr", "2a", 0, 0, 0], ["Ca", "2b", 0.5, 0, 0], ["Ca", "4f", 0.25, 0.25, 0.5], ["Te", "4h", 0.2586, 0, 0.5], ["Te", "4i", 0, 0.2543, 0]], "relaxed_in": "r²SCAN+rVV10", "starting_structure": "a calculated one from the Alexandria database"}, "ground_state": {"method": "r²SCAN+rVV10", "program": "our DFT code", "energy_above_hull_meV_per_atom": 9, "magnetic_order": "none"}, "notes_on_the_results": {"notes": ["Charges from +2 to 0 were calculated, in a supercell of 48 atoms whose images lie 12.0 Å apart. There, at one mean-value k-point, away from Γ, VASP relaxed eight defect structures with PBEsol, and then, with r²SCAN+rVV10, the best at each charge that the defect held. A relaxation stops, often at its first step in the second functional, once it is predicted to gain under 4 meV more in the first or 8 meV in the second, and that gain is counted. One that runs out of steps may have up to 50 meV left. The size correction (after Kumagai and Oba) uses a static permittivity of 11.2. Of two sites it is on the one that is lowest at a charge of +2, by 0.08 eV in PBEsol. Its other charges were started only there, and on another site its levels may differ.", "VASP then ran DD-RSH-CAM on three of the defect's structures and on the perfect cell, with the atoms held. Those are the states that were stable in r²SCAN or might become so, and the hybrid hasn't tested any other charge. The valence-band top is the perfect cell's highest level, moved by r²SCAN's step from its k-point to the true top, and the gap of 2.8 eV is DD-RSH-CAM's by our DFT code. These values leave out spin–orbit coupling, which narrows the ground state's gap by 0.27 eV. DD-RSH-CAM's share of exact exchange falls from 100% at short range to 17% at long range, which is the inverse of the crystal's electronic permittivity, and is half way between at 0.4 Å.", "As the Fermi level rises through the gap, the defect's charge goes from +2 to +1, then 0. (+2/+1) lies 1.40 eV above the valence-band top and 1.36 eV below the conduction-band bottom. (+1/0) lies 2.19 eV above the valence-band top and 0.57 eV below the conduction-band bottom. No negative state was found to be stable in the gap.", "Counting from the valence-band top, the study from r²SCAN+rVV10's energies, in HSE06's gap of 2.3 eV, has (+2/+1) at 1.06 eV; (+1/0) at 1.94 eV. That puts (+2/+1) 1.26 eV and (+1/0) 0.37 eV below HSE06's conduction-band bottom.", "At a charge of +2, its 5 nearest Ca (at first 3.16 to 3.22 Å away) move about 0.25 Å outwards, and its nearest Sr (at first 3.27 Å away) moves about 0.1 Å outwards. At a charge of +1, with one unpaired electron and 51% of the atoms' spin on one Sr and five Ca, its 5 nearest Ca (at first 3.16 to 3.22 Å away) move about 0.1 Å outwards, and its nearest Sr (at first 3.27 Å away) moves about 0.05 Å inwards. At a charge of 0, its 5 nearest Ca (at first 3.16 to 3.22 Å away) move about 0.05 Å inwards, and its nearest Sr (at first 3.27 Å away) moves about 0.15 Å inwards.", "No run was made at a negative charge, since the search stops where PBEsol shows no level of the defect's own for more electrons, so such a state isn't ruled out."]}, "run_times": {"this_property": ["Our DFT code, r²SCAN DFPT permittivity and Born charges with their ground state (8 atoms, 54 k-points, further k-points of its own for the field's response): 34 s on 16 vCPUs (AMD EPYC).", "Our DFT code, RPA@r²SCAN dielectric matrix at one q-point with its ground state (8 atoms, 2 k-points, 1,109 empty bands, 150 eV screening cutoff): 18 s on 16 vCPUs (Intel Xeon).", "Our DFT code, DD-RSH-CAM single point (8 atoms, 45 k-points): 82 s on 16 vCPUs (Intel Xeon).", "Our DFT code, DD-RSH-CAM's screened stand-in single point with band energies (8 atoms, 45 k-points, bands at 1 k-point): 40 s on 16 vCPUs (Intel Xeon).", "Our DFT code, r²SCAN single point, 2 runs (8 atoms): 9 s (32 k-points) and 18 s (128 k-points) on 4 vCPUs (AMD EPYC).", "Our DFT code, r²SCAN single point with band energies, 2 runs (8 atoms, 32 k-points): 10 s (bands at 15 k-points) and 16 s (bands at 63 k-points) on 4 vCPUs (AMD EPYC).", "Our DFT code, HSE06 single point with band energies (8 atoms, 45 k-points, bands at 1 k-point): 47 s on 16 vCPUs (Intel Xeon).", "Our DFT code, r²SCAN single point with band energies (8 atoms, 105 k-points, bands at 4 k-points): 10 s on 4 vCPUs (Intel Xeon).", "Our DFT code, r²SCAN DFPT Γ-point phonons, permittivity and Born charges with their ground state (8 atoms, 54 k-points, further k-points of its own for the field's response): 1.9 min on 16 vCPUs (Intel Xeon).", "pydefect, finite-size charge corrections, 9 runs: 2 s each on 4 vCPUs, summing to 18 s.", "Its runs, timed or not, include those on the perfect crystal, and the semilocal search for the defect's structures."]}}